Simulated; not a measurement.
{"formula": "BaLaGe2", "space_group": "Cmcm", "property": "electric field gradients and quadrupole couplings", "method": {"name": "r²SCAN", "program": "dft", "known_error": "In our tests on 74 crystals, none a known magnet or with a U, 83 quadrupole couplings lay typically 10% from the measured ones, but small ones can be far off, and in four salts with nearly degenerate d orbitals Fe's Mössbauer splittings were mostly 1.6 to 3 times too large."}, "notes": ["The gradients are for atoms at rest. Vzz is the tensor's principal value of largest size. A coupling is the size of eQVzz/h, for the isotope's tabulated quadrupole moment Q (Stone, IAEA, INDC(NDS)-0833, 2021).", "The gradients are those of the magnetic state, whose order, uneven filling of the orbitals or slight distortion can give a site a gradient or an asymmetry that the structure's symmetry forbids. Where it makes a site's atoms differ, the largest is given. An NQR line leaves out the hyperfine field of that order, which would split it."], "caution": "Some of these results are doubtful; see the notes after them.", "values": {"sites": {"Ba": {"Vzz_1e21_V_per_m2": -6.78, "asymmetry": 0.52, "isotope": "137Ba", "quadrupole_coupling_size_MHz": 38.7, "highest_NQR_line_MHz": 20.2}, "La": {"Vzz_1e21_V_per_m2": 9.27, "asymmetry": 0.27, "Vzz_axis": "along b", "isotope": "139La", "quadrupole_coupling_size_MHz": 46.2, "highest_NQR_line_MHz": 9.82}, "Ge": {"Vzz_1e21_V_per_m2": -9.8, "asymmetry": 0.83, "isotope": "73Ge", "quadrupole_coupling_size_MHz": 46.4, "highest_NQR_line_MHz": 7.29}}}, "structure": {"cell": {"a": 4.7, "b": 15.158, "c": 6.866}, "sites": [["Ba", "4c", 0, 0.223, 0.25], ["La", "4c", 0, 0.9547, 0.25], ["Ge", "8f", 0, 0.4194, 0.5612]], "relaxed_in": "r²SCAN", "starting_structure": "a guess, made by putting other elements into another crystal's structure, and relaxing or resizing it with learned potentials"}, "ground_state": {"method": "r²SCAN", "program": "dft", "energy_above_hull_meV_per_atom": 1, "magnetic_order": "antiferromagnetic"}, "notes_on_the_results": {"notes": ["At Ba and Ge, a coarser mesh of k-points may change the gradient by up to a quarter, or by 0.04 × 10²¹ V/m² where it is small.", "Where the asymmetry is near 1, Vzz's sign and axis say little.", "The remaining notes are on the crystal's structure and ground state.", "Only some starts reach its moments, and DFT often gives such a metal moments that the real one lacks, so this one's may not be real."]}, "run_times": {"this_property": ["r²SCAN single point with electric field gradients, 2 runs (16 atoms, spin-polarised): 92 s (210 k-points) and 3.1 min (432 k-points) on 16 vCPUs (AMD EPYC)."]}}